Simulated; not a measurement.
{"formula": "Ti2V2W3", "space_group": "R-3m", "property": "orbital make-up of the electronic states", "method": {"name": "r²SCAN, with Löwdin's projections of the states", "program": "our DFT code", "known_error": "In our tests on 61 crystals, our DFT code and VASP agreed within 0.05 eV on a centre and 1 point on a share nine times in ten, but another choice of orbitals often changes a share by 10 to 60% of itself, and typically moves a centre by 0.1 eV, or by 0.3 for an early metal's d and 0.7 for a metal's p."}, "notes": ["Our DFT code projects the states on free atoms' orbitals, made orthogonal by Löwdin's method, and our own script averages over energy, so counts and shares are approximate.", "A shell's centre is the mean energy of the middle 80% of its filled states, over all its element's atoms, and its marks are the means around their 10% and 90% points. Its count includes its share of the bonds, so a formally empty shell has one too.", "Energies are from the Fermi level, and states are counted down to −17 eV. A shell may have gaps between its marks, so its centre is a mean and needn't be a level. Weight in a distant band can pull a mark far out, and the centre too.", "Densities of states are of both spins, and are converged to about 5%, except beside narrow peaks and in dips. Those at the Fermi level are averaged over about 0.1 eV, so beside a steep edge they take in its tail.", "The rest of the states lies in shells that aren't named, such as most elements' outer s, or in no orbital, as between the atoms. Most metals' empty p shells aren't projected on, so their neighbours' counts and shares take in part of that weight.", "These states are calculated without spin–orbit coupling, which would split W 5d.", "The remaining notes are on the crystal's structure and ground state.", "r²SCAN can give a metal moments that are too large, or that the real one lacks, and can choose the wrong order."], "values": {"filled_shells": {"Ti 3d": {"electrons_per_atom": 2.9, "centre_eV": -1.67, "lower_mark_eV": -3.7, "upper_mark_eV": -0.3}, "V 3d": {"electrons_per_atom": 3.9, "centre_eV": -1.49, "lower_mark_eV": -3.3, "upper_mark_eV": -0.3}, "W 5d": {"electrons_per_atom": 5.1, "centre_eV": -2.21, "lower_mark_eV": -3.8, "upper_mark_eV": -0.7}}, "states_at_the_fermi_level_per_eV_per_atom": 0.87, "mean_states_per_eV_per_atom_in_ranges_from_the_fermi_level": {"−1.5 to 0 eV": 1.25, "−0.3 to 0 eV": 1.06, "0 to 0.3 eV": 0.82, "0 to 1.5 eV": 0.68}, "shares_at_the_fermi_level_percent": {"V 3d": 31, "Ti 3d": 29, "W 5d": 22, "the rest": 18}, "states_at_the_fermi_level_per_eV_per_atom_of_its_element": {"Ti 3d": 0.87, "V 3d": 0.95, "W 5d": 0.44}}, "structure": {"cell": {"a": 4.418, "c": 19.139}, "sites": [["Ti", "6c", 0, 0, 0.4252], ["V", "6c", 0, 0, 0.2866], ["W", "3a", 0, 0, 0], ["W", "6c", 0, 0, 0.1451]], "relaxed_in": "r²SCAN", "starting_structure": "a calculated one from the Alexandria database"}, "ground_state": {"method": "r²SCAN", "program": "our DFT code", "energy_above_hull_meV_per_atom": 22, "magnetic_order": "ferromagnetic"}, "notes_on_the_results": {"notes": ["Within 1.5 eV of the Fermi level the density of states, per eV and atom and averaged over about 0.1 eV, is highest (1.42) at −0.95 eV. It stays above half of that from −2.28 to +0.68 eV, which reaches beyond those 1.5 eV. Within 1.5 eV of the Fermi level it is lowest (0.48) at +1.15 eV."]}, "run_times": {"this_property": ["Our DFT code, r²SCAN single point with density of states (7 atoms, 10×10×10 k-mesh, 18×18×18 k-mesh for the density of states, spin-polarised): 41 s on 16 vCPUs (AMD EPYC)."]}}